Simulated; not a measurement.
{"material": "amorphous SiO₂/largely crystalline HfO₂ with an oxide layer of 75% Y and 25% Nb", "family": "dipole layers between amorphous silica and largely crystalline hafnia", "design": {"dopant": "Nb", "codopant": "Y", "share": 75}, "added_cations_1e14_per_cm2": {"Nb": 1.81, "Y": 5.44}, "method": "Learned potentials made this structure. NEP89 quenched the two films, and PET-MAD relaxed them, and then, with every mass set to 25 u, melted the middle of the stack at 5000 K, held it at 3200 K for 4.5 ps, cooled it to 1400 K in 9 ps and then to 100 K, and relaxed it. r²SCAN at 500 eV (PAW, Γ point, dipole correction) then relaxed it for up to 12 steps, towards 0.12 eV/Å. Atoms tagged 0 stayed where the potentials put them, and those tagged 2 moved as one body. The undoped stacks' and crystalline oxides' values were calculated beforehand in the DFT code, with the same PAW files. A threshold shift is the vacuum step of a blank, which is the same stack with a layer of HfO₂, less this stack's.", "check_against_measurements": "This method missed its check: for six elements, differences between mean shifts were 0.32 V off, where 0.25 was allowed and predicting no change gives 0.44. That supports a large change's direction, and not its size. The other quantities are unchecked. No measured shift was compared for Nb. Measured with Y alone, in other stacks: −0.14 V for 0.1 nm of its oxide, and −0.22 V for 0.7 nm (Zheng et al., IEEE Transactions on Electron Devices, 2022).", "limits": "There is no silicon channel, gate metal or fixed charge, and the layer was put at the interface by hand. The potentials have no explicit long-range electrostatics. PET-MAD's energies favour large dipoles more than r²SCAN's do, so it probably exaggerates differences between layers. The slab's free faces can set its gap. The melt's height is fixed by an assumed volume for each oxide, which the added thickness mostly repeats.", "note": "This is one small glass. Its step scatters from glass to glass by 0.6 to 1.2 V, depending on the layer, so only the mean of many is a prediction. A state's shares are as the DFT code divides it among the atoms, and another division would give other shares.", "zero_of_the_shifts": "The blank only adds HfO₂ to HfO₂, which should shift nothing, yet its vacuum step lies 0.26 ± 0.05 V from that of the stack with no layer, for an unknown cause. So the zero of these shifts is unsure by about that much, and those from the blank were mostly more negative than the measured ones.", "threshold_shift_of_all_cells_V": {"mean": -0.374, "standard_error": 0.071, "cells": 128, "mean_from_the_stack_with_no_layer": -0.109}, "r2SCAN": {"vacuum_step_hafnia_less_silica_eV": -1.089, "slab_gap_eV": 2.888, "highest_filled_state_shares": {"Si": 0.0, "O": 0.92, "Hf": 0.0, "Y": 0.07, "Nb": 0.01}, "lowest_empty_state_shares": {"Si": 0.01, "O": 0.33, "Hf": 0.03, "Y": 0.02, "Nb": 0.61}, "threshold_shift_V": -0.384, "largest_force_left_eV_per_angstrom": 0.115, "dopants": {"Nb": {"effective_coordination_number": 4.62, "oxygen_bond_angstrom": 1.925, "share_of_its_oxygens_on_Si": 0.11, "share_of_its_oxygens_on_Hf": 0.44}, "Y": {"effective_coordination_number": 4.82, "oxygen_bond_angstrom": 2.25, "share_of_its_oxygens_on_Si": 0.41, "share_of_its_oxygens_on_Hf": 0.44}}, "Si_O_Si_bridges": 44, "oxygens_on_one_Si": 8, "O_O_bonds": 0}, "structure_from_the_learned_potentials": {"cell_angstrom": [10.5, 10.5, 29.0], "elements": "Si Si O O O O O Si O O Si O O O Si O O O Si O O Si Si O O O O Si O O O O Si O Si O Si O Si O O O O O Si O Si Si Si O O Si Si O O O O O O Si O O O O O Si O Si Si O Si O O O O Hf O Hf Hf Hf O O O O O O Hf Hf Hf O O O Hf Hf Hf O O O O O Hf O O O O Hf Hf O O Hf O Hf O O O Hf Hf O O O Hf Hf O O Hf O Hf Hf O Hf O Hf O O O O O O O O O O O O O O Y Y O O Y O O O O Y O O Y Y O O Nb O O Nb", "tags": "0001110101000000110010010001101100011110110111111000000001011011000101102221221221121121121221121121222211112222121212121211112221221111111122221111111111111111111111", "positions_angstrom": [[7.484, 8.54, 6.094], [7.099, 0.85, 6.083], [1.597, 6.34, 5.752], [4.15, 2.247, 12.508], [5.616, 4.332, 11.934], [5.431, 10.199, 11.837], [4.735, 9.194, 8.761], [9.449, 9.708, 10.607], [6.748, 2.186, 5.216], [8.113, 10.285, 11.487], [2.865, 2.581, 6.219], [6.34, 3.605, 7.327], [8.898, 7.745, 6.141], [1.711, 3.65, 5.782], [1.023, 4.974, 6.393], [5.766, 0.5, 6.982], [9.536, 8.268, 11.212], [6.773, 6.746, 11.75], [5.43, 6.338, 5.858], [4.28, 2.982, 5.579], [8.264, 4.597, 11.766], [6.027, 9.98, 8.233], [9.657, 0.68, 7.913], [10.03, 2.72, 11.193], [5.428, 6.012, 7.473], [2.886, 7.628, 7.709], [1.308, 4.886, 7.995], [1.925, 5.295, 11.397], [1.531, 6.407, 10.263], [9.919, 5.189, 6.202], [6.61, 0.302, 9.473], [0.518, 4.84, 12.093], [6.574, 5.019, 8.109], [10.076, 2.051, 8.707], [5.82, 3.424, 5.786], [1.942, 1.787, 10.081], [5.254, 2.846, 11.455], [1.461, 5.434, 15.141], [2.868, 5.5, 14.342], [6.456, 7.503, 5.428], [4.5, 2.498, 10.026], [9.901, 4.942, 9.752], [7.07, 8.876, 7.642], [5.965, 8.435, 14.452], [6.83, 5.252, 11.283], [6.552, 4.895, 9.699], [9.741, 4.311, 11.232], [3.576, 2.485, 14.043], [6.663, 0.409, 11.08], [3.097, 2.569, 7.818], [2.08, 8.963, 5.622], [1.762, 10.338, 6.453], [2.645, 7.499, 6.104], [8.332, 1.097, 7.102], [2.472, 10.2, 7.897], [7.482, 9.965, 5.282], [10.321, 6.966, 8.152], [2.702, 9.022, 10.177], [4.007, 6.961, 5.415], [0.557, 5.866, 9.08], [1.564, 2.12, 16.826], [2.395, 1.121, 5.698], [9.329, 9.999, 8.994], [2.644, 4.182, 10.388], [0.201, 0.15, 6.782], [9.241, 6.435, 7.031], [7.943, 5.784, 7.722], [0.289, 1.732, 10.196], [3.154, 8.936, 8.63], [0.18, 0.273, 10.932], [3.019, 2.877, 9.446], [5.884, 4.93, 5.13], [5.53, 4.141, 21.854], [5.532, 7.642, 21.847], [8.058, 0.648, 22.048], [2.656, 5.852, 18.57], [8.055, 7.646, 22.045], [4.274, 0.641, 23.431], [4.962, 0.481, 19.812], [9.523, 4.144, 23.443], [2.804, 7.638, 22.038], [9.682, 9.996, 15.215], [4.132, 5.829, 19.953], [0.283, 0.654, 21.85], [9.304, 5.479, 16.686], [6.688, 5.942, 20.081], [4.275, 4.139, 23.436], [0.082, 4.213, 19.776], [2.564, 9.123, 18.269], [5.564, 2.393, 23.811], [9.038, 7.895, 17.781], [0.279, 4.142, 21.86], [9.524, 7.645, 23.432], [7.932, 6.044, 17.957], [7.694, 2.258, 18.372], [3.124, 2.387, 23.866], [9.462, 3.107, 18.551], [8.661, 0.494, 17.488], [0.315, 9.396, 23.794], [9.202, 9.22, 19.969], [1.692, 9.392, 22.327], [0.282, 7.64, 21.849], [2.808, 0.645, 22.04], [3.125, 9.389, 23.852], [3.96, 4.123, 17.902], [10.46, 7.712, 19.708], [5.407, 4.155, 19.769], [4.277, 2.438, 19.842], [8.374, 5.9, 23.864], [9.527, 0.646, 23.434], [5.534, 0.652, 21.852], [1.688, 2.392, 22.34], [1.585, 9.359, 16.536], [5.563, 9.393, 23.798], [1.472, 2.655, 20.124], [6.94, 5.894, 22.336], [2.607, 2.497, 18.504], [8.055, 4.145, 22.057], [1.269, 7.285, 18.079], [3.125, 5.894, 23.862], [5.324, 7.555, 19.745], [6.942, 9.396, 22.335], [4.091, 9.155, 19.799], [9.362, 5.865, 19.51], [7.848, 9.416, 18.627], [6.857, 2.565, 20.217], [4.272, 7.639, 23.426], [1.687, 5.889, 22.339], [8.376, 9.395, 23.863], [5.222, 7.486, 16.135], [0.314, 5.896, 23.81], [6.94, 2.396, 22.342], [1.468, 9.089, 19.949], [9.191, 7.396, 14.329], [6.562, 9.282, 20.237], [6.724, 4.122, 18.179], [3.482, 10.057, 13.74], [6.621, 1.993, 11.449], [1.429, 5.872, 20.226], [3.898, 7.412, 17.872], [8.376, 2.394, 23.87], [5.563, 5.893, 23.803], [0.316, 2.391, 23.813], [2.804, 4.141, 22.054], [7.009, 0.385, 14.461], [2.811, 5.699, 12.698], [3.271, 10.481, 11.567], [0.222, 3.89, 16.213], [3.744, 4.064, 14.552], [6.368, 5.862, 16.322], [7.983, 8.133, 12.863], [3.246, 0.577, 18.459], [4.631, 1.768, 15.068], [4.684, 9.582, 16.314], [3.827, 6.57, 15.078], [1.178, 0.605, 15.347], [7.251, 2.401, 16.368], [9.781, 2.142, 15.144], [10.376, 7.614, 15.983], [5.551, 3.81, 16.23], [6.396, 0.572, 18.467], [6.522, 7.819, 18.031], [8.472, 0.889, 15.573], [1.341, 4.367, 18.127], [2.074, 2.008, 13.948], [5.123, 10.178, 14.639]]}, "structure_after_r2SCAN": {"cell_angstrom": [10.5, 10.5, 29.0], "elements": "Si Si O O O O O Si O O Si O O O Si O O O Si O O Si Si O O O O Si O O O O Si O Si O Si O Si O O O O O Si O Si Si Si O O Si Si O O O O O O Si O O O O O Si O Si Si O Si O O O O Hf O Hf Hf Hf O O O O O O Hf Hf Hf O O O Hf Hf Hf O O O O O Hf O O O O Hf Hf O O Hf O Hf O O O Hf Hf O O O Hf Hf O O Hf O Hf Hf O Hf O Hf O O O O O O O O O O O O O O Y Y O O Y O O O O Y O O Y Y O O Nb O O Nb", "tags": "0001110101000000110010010001101100011110110111111000000001011011000101102221221221121121121221121121222211112222121212121211112221221111111122221111111111111111111111", "positions_angstrom": [[7.484, 8.54, 6.094], [7.099, 0.85, 6.083], [1.597, 6.34, 5.752], [4.146, 2.173, 12.192], [5.673, 4.293, 11.926], [5.372, 10.168, 11.831], [4.735, 9.194, 8.761], [9.487, 9.703, 10.582], [6.748, 2.186, 5.216], [8.126, 10.233, 11.437], [2.865, 2.581, 6.219], [6.34, 3.605, 7.327], [8.898, 7.745, 6.141], [1.711, 3.65, 5.782], [1.023, 4.974, 6.393], [5.766, 0.5, 6.982], [9.67, 8.274, 11.188], [6.852, 6.743, 11.607], [5.43, 6.338, 5.858], [4.28, 2.982, 5.579], [8.28, 4.534, 11.758], [6.027, 9.98, 8.233], [9.657, 0.68, 7.913], [10.076, 2.708, 11.181], [5.428, 6.012, 7.473], [2.886, 7.628, 7.709], [1.308, 4.886, 7.995], [1.94, 5.269, 11.299], [1.535, 6.41, 10.22], [9.919, 5.189, 6.202], [6.586, 0.282, 9.488], [0.556, 4.821, 12.041], [6.574, 5.019, 8.109], [10.076, 2.051, 8.707], [5.82, 3.424, 5.786], [1.991, 1.785, 10.048], [5.329, 2.847, 11.302], [1.396, 5.128, 14.841], [2.837, 5.173, 14.129], [6.456, 7.503, 5.428], [4.618, 2.628, 9.841], [9.897, 4.937, 9.74], [7.07, 8.876, 7.642], [5.936, 8.038, 14.042], [6.873, 5.228, 11.251], [6.578, 4.824, 9.686], [9.758, 4.292, 11.214], [3.511, 2.136, 13.693], [6.653, 0.346, 11.097], [3.097, 2.569, 7.818], [2.08, 8.963, 5.622], [1.762, 10.338, 6.453], [2.645, 7.499, 6.104], [8.332, 1.097, 7.102], [2.472, 10.2, 7.897], [7.482, 9.965, 5.282], [10.321, 6.966, 8.152], [2.638, 8.968, 10.14], [4.007, 6.961, 5.415], [0.546, 5.863, 9.064], [1.665, 1.652, 16.207], [2.395, 1.121, 5.698], [9.334, 9.994, 8.978], [2.65, 4.177, 10.301], [0.201, 0.15, 6.782], [9.241, 6.435, 7.031], [7.943, 5.784, 7.722], [0.332, 1.737, 10.173], [3.154, 8.936, 8.63], [0.219, 0.274, 10.895], [3.07, 2.883, 9.408], [5.884, 4.93, 5.13], [5.563, 3.66, 21.274], [5.565, 7.16, 21.268], [8.091, 0.166, 21.469], [2.728, 5.385, 18.024], [8.088, 7.165, 21.466], [4.307, 0.16, 22.852], [5.031, 0.044, 19.238], [9.556, 3.662, 22.864], [2.837, 7.157, 21.459], [9.623, 9.557, 14.458], [4.184, 5.362, 19.421], [0.316, 0.173, 21.27], [9.35, 4.979, 16.262], [6.736, 5.49, 19.478], [4.308, 3.658, 22.857], [0.15, 3.738, 19.212], [2.619, 8.682, 17.751], [5.596, 1.912, 23.232], [9.112, 7.407, 17.313], [0.312, 3.66, 21.281], [9.557, 7.163, 22.852], [7.962, 5.592, 17.488], [7.75, 1.806, 17.798], [3.157, 1.906, 23.286], [9.542, 2.625, 17.948], [8.754, 0.036, 16.889], [0.348, 8.915, 23.215], [9.281, 8.789, 19.431], [1.725, 8.911, 21.747], [0.314, 7.159, 21.27], [2.841, 0.163, 21.461], [3.158, 8.908, 23.273], [4.04, 3.681, 17.371], [10.503, 7.244, 19.154], [5.436, 3.691, 19.2], [4.313, 1.981, 19.278], [8.407, 5.418, 23.285], [9.56, 0.164, 22.855], [5.567, 0.17, 21.272], [1.721, 1.91, 21.76], [1.535, 8.908, 16.069], [5.596, 8.911, 23.219], [1.513, 2.16, 19.536], [6.973, 5.413, 21.757], [2.665, 2.035, 17.927], [8.088, 3.663, 21.478], [1.344, 6.809, 17.559], [3.158, 5.413, 23.283], [5.35, 7.125, 19.203], [6.975, 8.915, 21.756], [4.139, 8.739, 19.306], [9.421, 5.382, 19.014], [7.945, 8.977, 18.087], [6.896, 2.084, 19.633], [4.305, 7.158, 22.847], [1.72, 5.407, 21.76], [8.409, 8.914, 23.284], [5.336, 7.103, 15.735], [0.347, 5.415, 23.231], [6.972, 1.914, 21.762], [1.514, 8.621, 19.408], [9.136, 6.829, 14.036], [6.626, 8.827, 19.661], [6.781, 3.655, 17.632], [3.322, 9.617, 13.498], [6.655, 1.942, 11.425], [1.49, 5.373, 19.657], [3.976, 7.003, 17.447], [8.409, 1.913, 23.291], [5.596, 5.412, 23.224], [0.348, 1.91, 23.234], [2.837, 3.659, 21.474], [6.971, -0.079, 14.049], [2.884, 5.612, 12.555], [3.094, 10.468, 11.498], [0.195, 3.38, 15.758], [3.543, 3.663, 14.286], [6.468, 5.455, 15.83], [8.105, 8.04, 12.805], [3.307, 0.122, 17.907], [4.591, 1.379, 14.646], [4.674, 9.164, 15.91], [3.848, 6.098, 14.937], [1.182, 0.076, 14.793], [7.325, 2.007, 15.797], [9.843, 1.693, 14.59], [10.49, 6.992, 15.54], [5.64, 3.445, 15.693], [6.479, 0.118, 17.883], [6.593, 7.408, 17.495], [8.504, 0.466, 15.009], [1.416, 3.882, 17.576], [2.112, 1.468, 13.332], [5.057, 9.771, 14.215]]}, "run_times": ["melt and quench of 2 cells with the learned potential PET-MAD, 64 runs (166 atoms): 2,129 to 5,341 s each on 4 vCPUs (AMD EPYC, Intel Xeon).", "r²SCAN relaxation, 128 runs (166 atoms): 112 to 781 s each on 16 vCPUs (AMD EPYC, Intel Xeon).", "HSE06 single point, 4 runs (166 atoms): 390 to 720 s each on 16 vCPUs (AMD EPYC, Intel Xeon)."]}